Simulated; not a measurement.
{"formula": "MgNi4P2", "space_group": "R-3m", "property": "electric field gradients and quadrupole couplings", "method": {"name": "r²SCAN", "program": "our DFT code", "known_error": "In our tests on 74 crystals, 83 quadrupole couplings of various elements lay typically 10% from the measured ones, and within 25% four times in five, though small ones can be far off."}, "notes": ["The gradients are for atoms at rest. Vzz is the tensor's principal value of largest size. A coupling is the size of eQVzz/h, for the isotope's tabulated quadrupole moment Q (Stone, IAEA, INDC(NDS)-0833, 2021). A site's number counts its element's sites in the structure's order."], "caution": "Some of these results are doubtful; see the notes after them.", "values": {"sites": {"Mg": {"Vzz_1e21_V_per_m2": -0.12, "asymmetry": 0.0, "Vzz_axis": "along c (towards a neighbouring Ni)", "isotope": "25Mg", "quadrupole_coupling_size_MHz": 0.574, "highest_NQR_line_MHz": 0.172}, "Ni1": {"Vzz_1e21_V_per_m2": 3.15, "asymmetry": 0.0, "isotope": "61Ni", "quadrupole_coupling_size_MHz": 12.3, "highest_NQR_line_MHz": 6.17}, "Ni2": {"Vzz_1e21_V_per_m2": -1.23, "asymmetry": 0.0, "isotope": "61Ni", "quadrupole_coupling_size_MHz": 4.83, "highest_NQR_line_MHz": 2.41}, "P": {"Vzz_1e21_V_per_m2": 2.73, "asymmetry": 0.0}}}, "structure": {"cell": {"a": 3.768, "c": 21.361}, "sites": [["Mg", "3a", 0, 0, 0], ["Ni", "6c", 0, 0, 0.1368], ["Ni", "6c", 0, 0, 0.4158], ["P", "6c", 0, 0, 0.2419]], "relaxed_in": "r²SCAN", "starting_structure": "a calculated one from the Alexandria database"}, "ground_state": {"method": "r²SCAN", "program": "our DFT code", "energy_above_hull_meV_per_atom": 103, "magnetic_order": "none"}, "notes_on_the_results": {"notes": ["The gradient at Ni1 and Ni2 is less sure than the known error says. In our repeats of gradients over 0.3 × 10²¹ V/m² that passed our other checks, our DFT code's and VASP's sizes differed by over a quarter at 17 of 48 sites of Ni and 12 of 44 of Ir, against 4% of all others.", "At Ni1, Ni2 and P, a coarser mesh of k-points may change the gradient by up to a quarter, or by 0.04 × 10²¹ V/m² where it is small.", "The remaining notes are on the crystal's structure and ground state.", "The crystal lies 103 meV per atom above another structure of this formula, one from Alexandria in space group P4_2/mnm."]}, "run_times": {"this_property": ["Our DFT code, r²SCAN single point with electric field gradients (7 atoms, 5,324 k-points): 24 s on 16 vCPUs (Intel Xeon).", "Our DFT code, r²SCAN single point with electric field gradients (7 atoms, 2,646 k-points): 43 s on 4 vCPUs (Intel Xeon).", "Together these used 9.3 vCPU-minutes."]}}